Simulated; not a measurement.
{"formula": "FeWO4Cl", "space_group": "P4/nmm", "property": "orbital make-up of the electronic states", "method": {"name": "r²SCAN+U+rVV10 (U = 2.5 eV on Fe and 3 eV on W), with Löwdin's projections of the states", "program": "our DFT code", "known_error": "In our tests on eleven compounds of Cr to Ni, VASP's U, which acts on other orbitals than our DFT code's, gave the d states 1 to 9 points more of the valence edge, in one made the lowest empty state another band's, and moved the d states' centre up by up to 0.4 eV and the anion's p down by up to 0.6 in the five where those were compared, while another choice of orbitals often changes a share by 10 to 60% of itself."}, "notes": ["Our DFT code projects the states on free atoms' orbitals, made orthogonal by Löwdin's method, and our own script averages over energy, so counts and shares are approximate.", "A shell's centre is the mean energy of the middle 80% of its filled states, over all its element's atoms, and its marks are the means around their 10% and 90% points. Its count includes its share of the bonds, so a formally empty shell has one too.", "What a shell has below the lowest energy that is counted, as in the 2s bands of N, O and F, is left out, so its count can be short.", "Energies are from the valence-band top, and states are counted down to −12 eV. A shell may have gaps between its marks, so its centre is a mean and needn't be a level. Weight in a distant band can pull a mark far out, and the centre too.", "The U lowers the filled states of the shell that it acts on and raises the empty ones, so these figures depend on its size.", "The shares of the highest filled and the lowest empty state are means over any states that are degenerate with them. Those within 0.3 eV can differ, since a flatter band nearby can outweigh that state.", "The rest of the states lies in shells that aren't named, such as most elements' outer s, or in no orbital, as between the atoms. Most metals' empty p shells aren't projected on, so their neighbours' counts and shares take in part of that weight.", "These states are calculated without spin–orbit coupling, which would split W 5d.", "The remaining notes are on the crystal's structure and ground state.", "In our tests on oxides, the gap in r²SCAN with a U missed measured ones by 0.5 eV on average, and was about as often too wide as too narrow.", "r²SCAN+U+rVV10 can choose the wrong magnetic order, or give one to a crystal that really has none."], "caution": "The crystal's structure or ground state is in some doubt; see the notes after the results.", "structure": {"origin_choice": 2, "cell": {"a": 6.731, "c": 5.054}, "sites": [["Fe", "2c", 0.25, 0.25, 0.2647], ["W", "2a", 0.75, 0.25, 0], ["O", "8i", 0.25, 0.5374, 0.2076], ["Cl", "2c", 0.25, 0.25, 0.7144]], "relaxed_in": "r²SCAN+U+rVV10 (U = 2.5 eV on Fe and 3 eV on W)", "starting_structure": "a calculated one from the Materials Project"}, "values": {"filled_shells": {"Fe 3d": {"electrons_per_atom": 5.6, "centre_eV": -5.49, "lower_mark_eV": -6.8, "upper_mark_eV": -1.5}, "W 5d": {"electrons_per_atom": 3.1, "centre_eV": -3.75, "lower_mark_eV": -5.3, "upper_mark_eV": -2.3}, "O 2p": {"electrons_per_atom": 4.9, "centre_eV": -2.37, "lower_mark_eV": -4.9, "upper_mark_eV": -0.4}, "Cl 3p": {"electrons_per_atom": 5.6, "centre_eV": -1.09, "lower_mark_eV": -3.4, "upper_mark_eV": -0.2}}, "shares_within_0.3_eV_of_the_valence_band_top_percent": {"O 2p": 59, "Cl 3p": 34, "Fe 3d": 5, "W 5d": 1, "the rest": 2}, "shares_within_0.3_eV_of_the_conduction_band_bottom_percent": {"Fe 3d": 84, "O 2p": 6, "W 5d": 5, "Cl 3p": 3, "the rest": 1}, "shares_of_the_highest_filled_state_percent": {"O 2p": 84, "Fe 3d": 12, "W 5d": 1, "the rest": 3}, "shares_of_the_lowest_empty_state_percent": {"Fe 3d": 83, "W 5d": 9, "O 2p": 4, "Cl 3p": 2, "the rest": 1}}, "ground_state": {"method": "r²SCAN+U+rVV10", "program": "our DFT code", "energy_above_hull_meV_per_atom": 53, "magnetic_order": "antiferromagnetic"}, "notes_on_the_results": {"notes": ["The remaining notes are on the crystal's structure and ground state.", "The crystal's strongest bonds, judged by their lengths, formed layers before its relaxation, and now form a three-dimensional network."]}, "run_times": {"this_property": ["Our DFT code, r²SCAN+U+rVV10 single point with density of states (28 atoms, 4×4×4 k-mesh, 9×9×9 k-mesh for the density of states, spin-polarised): 73 s on 16 vCPUs (AMD EPYC)."]}}